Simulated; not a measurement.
{"formula": "IrIn6Sb2", "space_group": "P-62m", "property": "Mössbauer parameters", "of": {"nucleus": "121Sb"}, "method": {"name": "r²SCAN+rVV10", "program": "dft", "known_error": "In our tests its isomer shifts missed 16 measured ones by 0.5 mm/s on average, and its quadrupole couplings missed 83 measured ones of various elements, three of them Sb's, by 10% in the median."}, "notes": ["The parameters are for atoms at rest. Velocities are for the γ ray of 37.13 keV. The coupling is eQVzz, for the ground level's tabulated quadrupole moment Q of −543 mb (Stone, IAEA, INDC(NDS)-0833, 2021).", "The isomer shift is against InSb, from the density at the nucleus by a straight line that is fitted to the measured shifts of 16 sites. In our tests that line put InSb itself at +0.47 mm/s, and not at zero. How well it ranks similar crystals hasn't been tested.", "Spin–orbit coupling is left out, which can move the gradients at and beside Ir, In and Sb. In our tests it moved some heavy elements' by next to nothing, and Bi's in Bi₂Se₃ by over half."], "structure": {"cell": {"a": 7.724, "c": 4.257}, "sites": [["Ir", "1a", 0, 0, 0], ["In", "3f", 0.3661, 0, 0], ["In", "3g", 0.763, 0, 0.5], ["Sb", "2d", "1/3", "2/3", 0.5]], "relaxed_in": "r²SCAN+rVV10", "starting_structure": "a calculated one from the Alexandria database"}, "values": {"sites": {"Sb": {"isomer_shift_mm_per_s": -1.5, "quadrupole_coupling_mm_per_s": 2.65, "Vzz_1e21_V_per_m2": -6.03, "asymmetry": 0, "Vzz_axis": "along c"}}}, "ground_state": {"method": "r²SCAN+rVV10", "program": "dft", "energy_above_hull_meV_per_atom": 116, "magnetic_order": "none"}, "notes_on_the_results": {"notes": ["By Löwdin's projections, Sb's valence shell holds 1.58 s and 3.34 p electrons, of which the p orbital along the axis of Vzz holds 1.17 electrons, and the two across it 1.08 each on average. These counts move charge from anions to cations, so they compare only between sites with like neighbours, and to about 0.03 electron. In our tests an imbalance of under 0.2 electron followed the gradient poorly. In a few test crystals an s electron was worth about −19 mm/s of shift, and a p electron +1."]}, "run_times": {"this_property": ["r²SCAN+rVV10 single point with electric field gradients, 2 runs (9 atoms): 12 s (1,215 k-points) and 23 s (2,299 k-points) on 16 vCPUs.", "r²SCAN+rVV10 single point (9 atoms, 588 k-points): 81 s on 4 vCPUs (Intel Xeon).", "Together these used 15 vCPU-minutes."]}}